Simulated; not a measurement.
{"formula": "LiPbF3", "space_group": "R3c", "property": "band gap under pressure", "method": {"name": "r²SCAN, from cells of slightly less and more volume with the shape and atoms relaxed, at 0 K", "program": "dft", "known_error": "In our tests of r²SCAN on nine mostly stiff crystals without moments, the gap's dE/d ln V was on average 1.0 eV from the measured one and its dE/dP 7 meV per GPa, though a soft crystal's error per GPa can be many times that."}, "notes": ["The slopes leave out spin–orbit coupling, which can change them.", "The remaining notes are on the crystal's structure and ground state.", "Without spin–orbit coupling, the gap in r²SCAN of a halide of Tl or Pb is typically about 10% too narrow.", "With spin–orbit coupling a gap in r²SCAN is usually too narrow, so it needn't be nearer the real one than the gap without."], "values": {"gap_slope_with_pressure_meV_per_GPa": -58.2, "gap_slope_with_log_volume_eV": 2.4, "least_direct_gap_slope_with_log_volume_eV": 2.4, "hydrostatic_bulk_modulus_GPa": 41.3}, "structure": {"cell": {"a": 5.564, "c": 13.733}, "sites": [["Li", "6a", 0, 0, 0], ["Pb", "6a", 0, 0, 0.2305], ["F", "18b", 0.0104, 0.4652, 0.2617]], "relaxed_in": "r²SCAN", "starting_structure": "a calculated one, made by putting other elements into a structure from the Materials Project or the Crystallography Open Database and relaxing it with the learned potential PET-OMat"}, "ground_state": {"method": "r²SCAN", "program": "dft", "energy_above_hull_meV_per_atom": 10, "band_gap_eV": 4.85, "band_gap_with_spin_orbit_eV": 4.47, "magnetic_order": "none"}, "notes_on_the_results": {"notes": ["With 2% less and more volume (steps of 0.02 in ln V), and the shape and atoms relaxed, the pressure changes by +0.87 and −0.78 GPa, which is a bulk modulus of 41.3 GPa. Each 1% of volume changes a by 0.28% and c by 0.44%.", "The r²SCAN gap changes by −49 meV when squeezed and by +47 meV when stretched, so dE/d ln V is 2.40 eV and dE/dP is −58.2 meV per GPa.", "The gap stays direct, so the least direct gap has nearly the same slope."]}, "run_times": {"this_property": ["r²SCAN relaxation in a fixed cell, 5 runs (10 atoms, 7×7×7 k-mesh): from 6 s (3 steps) to 11 s (5 steps) on 16 vCPUs, summing to 41 s.", "r²SCAN single point with band energies, 3 runs (10 atoms, 4×4×4 k-mesh): from 8 s (bands at 40 k-points) to 9 s (bands at 41 k-points) on 4 vCPUs (Intel Xeon), summing to 26 s.", "Together these used 13 vCPU-minutes."]}}